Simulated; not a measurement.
{"defect": "a dangling bond on Si, backed by three O", "passivant": "Cl", "place": "3.2 Å into the amorphous SiO₂ from interface 2, strained Si₀.₅Ge₀.₅(001) under SiO₂", "stack": "SiO₂ on strained Si₀.₅Ge₀.₅(001)", "series": ["one dangling bond's passivants (at H113, a dangling bond on Si, backed by three O) in a stack of SiO₂ on strained Si₀.₅Ge₀.₅(001), by the passivant", "Cl on the dangling bonds in a stack of SiO₂ on strained Si₀.₅Ge₀.₅(001)", "Cl, at the dangling bond that H113 leaves in a stack of SiO₂ on Si(001) (model 3), and in stacks of the same bonding, by the channel's share of Ge"], "model": "The clean cell has 208 atoms and is 10.9 × 10.9 Å in the plane. It repeats 18 Å of Si₀.₅Ge₀.₅ and 12 Å of amorphous SiO₂, with no vacuum. In the plane the Si₀.₅Ge₀.₅ has r²SCAN's lattice constant of Si (a = 5.444 Å). The alloy is ordered, but its atoms that bond to the film's anions are all Si, and so are those that bear H. Its band edges are those of a 16-atom cell, which in r²SCAN lay within 0.06 eV (about 10% of the gap) of the mean of six random 64-atom ones. The film is one small, fully bonded network of about 2.2 g/cm³, which stands in for the glass. The channel's atoms with one, two and three bonds to O number 2, 5 and 2 at interface 1, and 2, 5 and 0 at interface 2. The cell has the bonds of a model of SiO₂ on Si(001). That is one of 48 networks that were annealed by switching bonds under a model of springs, with six H atoms on chosen sorts of site. The learned potential PET-MAD relaxed the lowest, and r²SCAN chose among eight for a low energy, a clean gap, a small field in the channel and a usual density. The cell was aged until 47 anneals and pushes with PET-MAD proposed nothing that r²SCAN put 0.01 eV lower. r²SCAN then relaxed its atoms and its period. A real interface has many local structures, and this is only one. The disorder of so small a cell leaves a built-in field of about 0.5 V/nm in the film, in HSE06, which shifts its levels with depth.", "method": "Plane-wave PAW DFT in our DFT code, with waves that fade out about a cutoff of 510 eV and end at 561, the one k-point (¼, ¼, ¼) and 0.01 eV of Gaussian smearing. The meta-GGA r²SCAN and the screened hybrid HSE06 each relaxed all the atoms, at a fixed lattice. The learned potential PET-MAD, which knows no charge, relaxed 22 starts of the bare defect and 38 with the passivant, and proposed their forms. Rough neutral single points, and then the relaxed states' orbitals, suggested which charges could be stable with the Fermi level between about -1.6 and 2.5 eV on HSE06's scale below. No charge past ±4 was tried, nor past ±2 in a cell that differs from the clean one only by an O atom or an added H. r²SCAN relaxed the likeliest forms, and any that were built by rule, with the charge +1, 0 or −1 when bare and 0 with the passivant. In each charge that the passivated one held, it also relaxed any new form among the lowest two that another learned potential found from those forms and 32 or more distortions. For the passivated defect that search had two rounds, whose starts and forms are counted together, repeats included. The second had more and other distortions, and handed up to twice as many forms to r²SCAN. HSE06 relaxed the lowest of them, and further starts. Each charge's lowest state was then solved again with a free spin and a search for lower electronic states. A charge counts only if it stays at the defect, and its periodic images are removed by this study's own solution of Komsa and Pasquarello's model for layered dielectrics. The single points are only of the charges that HSE06 holds. So small a cell can't show a shallow level. A layer's band edges are calculated apart, in the same functional on a k-mesh, and lined up by the potential at its inner atoms. They are the bulk material's, and lack a thin layer's confinement, though a monolayer's are those of the lone sheet. A crystal's have r²SCAN's shift from spin–orbit coupling, which nothing else has, and a glass's lie in the tails of its bands. No energy has vibrations or temperature.", "known_errors": "Against 10 measured activation energies of H₂'s reaction with dangling bonds and of the H's loss, with zero-point terms, HSE06 was 0.35 eV off on average (16% of their size). That missed our marks, but beat predicting no change between like cases. The others' mean misses were: HISS 0.36 eV (17%), r²SCAN 0.39 eV (18%). At the Si and Ge of a channel, its barriers counted from H₂ in the gas were on average 0.33 eV too low (21%), and its energies to free an H atom 0.48 eV too high (18%). Some of the measured barriers count from H₂ dissolved in the oxide, which could move that first error by 0.1 eV (6%) either way. Those are all in Si, SiGe, SiC or SiO₂, and no other material's, passivant's or step's energy was checked. r²SCAN's anharmonic X–H stretches were on average 2.6% from 12 measured ones, some of them on free surfaces. That failed our check, as it did no better between like cases than predicting no change. Against 10 measured levels of dangling bonds at Si and SiC under SiO₂, HSE06 was 0.58 eV off on average (28% of the gap). That failed our check, as it did no better between like cases than predicting no change. On Si its +1/0 levels were on average 0.31 eV too low (28%), and its 0/−1 levels 0.13 eV too high (12%). On SiC those of a C adatom over a second-layer C, which may not be the measured centre, were 2.01 eV too high (62%). Against 46 measured levels of main-group defects in bulk crystals, placed in the middle of such stacks' channels, HSE06 gave a value for 43, and was 0.13 eV off on average (7% of the gap). That missed our marks, but beat predicting no change between like cases. Against 24 measured levels of transition metals placed likewise, HSE06 was 0.18 eV off on average (13% of the gap). That passed our check. Against 9 measured levels in insulators, which are less surely assigned, HSE06 gave a value for 7, and was 0.54 eV off on average (8% of the insulator's calculated gap), mostly too low. That missed our marks, but beat predicting no change between like cases. Against 36 measured valence offsets at insulators, HSE06 was 0.73 eV off on average (36% of their size), mostly too low. That missed our marks, but beat predicting no change between like cases. HSE06's isotropic hyperfine couplings were a median of 22% from 9 measured ones. That missed our marks, but beat predicting no change between like cases. This stack's HSE06 barrier for electrons from Si₀.₅Ge₀.₅ into amorphous SiO₂, as a mean over its interfaces, is 0.70 eV (23%) under one laboratory's measurement. A 4×4 k-mesh moved r²SCAN's formation energies of seven defects by up to 0.03 eV (about 1%) in a stack on Si that is 12 Å wide, and a Si vacancy's by 0.18 eV (about 5%) in one of 11 Å. The search for forms had one round unless the method says two, and it can miss a lower one, above all in a glass. After one round, a harder search put some charge over 0.1 eV lower in r²SCAN in 18 of 70 random defects, by 0.55 eV on average (19% of those formation energies) and up to 1.3. After two, a third round did so in 8 of 50 others, by 0.47 eV on average (23% of those formation energies) and up to 1.0. A state with fewer than two unpaired electrons had our DFT code's light search for lower electronic states, and its standard one lowered none of 180 such states. In 139 defects, VASP's r²SCAN levels on the same structures differed by 0.02 eV on average (0.8% of the first layer's HSE06 gap). In 73 cases drawn at random, a wider search from another seed found a passivated form over 0.1 eV lower in r²SCAN for 21, by up to 3.44 eV (74% of its binding energy). In 69 cases, VASP's r²SCAN binding energy on the same structures differed by 0.03 eV on average (0.5%).", "notes": ["The stack was built round an H atom at this site, so a larger passivant may have less room than one that was there as the insulator grew.", "In each charge the search preferred forms in which the passivant stays as a cap on that atom. One with other bonds can be lower.", "Bare: The defect may have further levels in its own layer's wider gap, since a charge whose orbital lies in the bands of Si₀.₅Ge₀.₅ can't be kept on it here.", "Bare: At a level outside the gap of Si₀.₅Ge₀.₅, one of the two charges would in time give its carrier to those bands. It stays at the defect here, since this thin cell's gap is wider or its own atoms hold it.", "With the passivant: No other charge was run, as no form had an orbital at the defect that could take one in that range. This cell can't show a shallow level.", "With the passivant: The defect may have further levels in its own layer's wider gap, since a charge whose orbital lies in the bands of Si₀.₅Ge₀.₅ can't be kept on it here."], "conventions": "Edges, levels and orbitals count from each functional's own valence edge of Si₀.₅Ge₀.₅, where that layer comes nearest to the bare defect. A built-in field makes that edge vary with depth, which moves any energy that changes the charge. A binding energy is what it takes to remove the passivant, and a reaction energy is negative where passivation gives energy off. An energy at an edge or at mid-gap has the Fermi level there in Si₀.₅Ge₀.₅, and each defect in its lowest held charge. Atoms keep their numbers in the clean stack, added ones follow those, and z runs across the layers. Each near atom is at its periodic image nearest the defect, so a bond may cross the cell's edge. An IAO charge is an atom's charge in our DFT code's intrinsic atomic orbitals.", "band_edges_eV": {"HSE06": {"Si₀.₅Ge₀.₅": {"valence": 0.0, "conduction": 0.74}, "amorphous SiO₂": {"valence": -4.48, "conduction": 2.99}}, "HISS": {"Si₀.₅Ge₀.₅": {"valence": 0.0, "conduction": 0.98}, "amorphous SiO₂": {"valence": -5.02, "conduction": 3.53}}, "TASK": {"Si₀.₅Ge₀.₅": {"valence": 0.0, "conduction": 0.72}, "amorphous SiO₂": {"valence": -4.24, "conduction": 4.25}}, "r²SCAN": {"Si₀.₅Ge₀.₅": {"valence": 0.0, "conduction": 0.42}, "amorphous SiO₂": {"valence": -3.85, "conduction": 2.51}}, "G₀W₀ from HSE06, in the bulk crystal, on HSE06's scale, with no like correction to the defect's levels": {"known_error": "G₀W₀'s edges aren't shown to be better than the hybrids'. It has no vertex terms or vibrations, its gap of Si is 1.41 eV, or 26% over the 1.12 measured at room temperature, and a start from r²SCAN made seven crystals' gaps 6 to 15% narrower.", "Si₀.₅Ge₀.₅": {"valence": -0.55, "conduction": 0.43}}}, "binding_energy_eV": {"against a free Cl atom": {"with both in charge 0": {"HSE06": 4.93, "HISS": 4.96, "r²SCAN": 5.01}, "at the valence edge": {"HSE06": 4.93, "HISS": 4.96, "r²SCAN": 5.01}, "at mid-gap": {"HSE06": 4.93, "HISS": 4.96, "r²SCAN": 5.01}, "at the conduction edge": {"HSE06": 4.93, "HISS": 4.96, "r²SCAN": 5.01}}}, "reaction_energy_at_mid-gap_eV": {"exchanging atoms with Cl₂ molecules": {"HSE06": -3.62, "HISS": -3.75, "r²SCAN": -3.71}, "from HCl, giving off 1/2 H₂": {"HSE06": -2.64, "HISS": -2.73, "r²SCAN": -2.74}}, "effect on the gap of Si₀.₅Ge₀.₅": {"bare, it is neutral across the gap; with the passivant, it is neutral across the gap": ["HSE06", "HISS", "r²SCAN"]}, "lowest_held_charges_as_the_Fermi_level_rises_through_that_gap": {"bare": {"HSE06": ["0"], "HISS": ["0"], "TASK": ["0"], "r²SCAN": ["0"]}, "passivated": {"HSE06": ["0"], "HISS": ["0"], "r²SCAN": ["0"]}}, "charge_transition_levels_eV": {"bare": {"+1/0": {"HSE06": -0.44, "HISS": -0.28, "TASK": -0.66, "r²SCAN": -0.76}, "0/−1": {"HSE06": 0.96, "HISS": 1.35, "TASK": 1.12, "r²SCAN": 0.74}}, "passivated": "No deep level was found."}, "agreement_of_the_functionals": {"spread_of_the_binding_energy_at_mid-gap": "0.08 eV, or 2% of HSE06's binding energy", "all_give_the_reaction_with_the_elements_one_sign": true, "all_give_one_effect_on_the_gap": true}, "bare_at_mid-gap_in_HSE06": [{"charge": "0", "net_spin_moment_mu_B": 1, "atoms": [{"atom": "Si112", "bonds_angstrom": {"O195": 1.63, "O199": 1.636, "O151": 1.637}, "bond_angles_degrees": [106.3, 109.7, 111.7], "iao_charge": 1.4, "iao_charge_in_the_clean_stack": 1.59}], "largest_move_of_a_host_atom_angstrom": {"within 5 Å": 1.03, "beyond": 0.07}, "hirshfeld_spins": {"Si112": 0.63}, "hyperfine_couplings_MHz": [{"atom": "Si112", "isotope": "Si-29", "isotropic": -1135.4, "principal_values": [-1249.5, -1078.5, -1078.2]}, {"atom": "O151", "isotope": "O-17", "isotropic": -72.7, "principal_values": [-92.8, -63.1, -62.2]}, {"atom": "O199", "isotope": "O-17", "isotropic": -67.7, "principal_values": [-91.0, -56.7, -55.4]}, {"atom": "O195", "isotope": "O-17", "isotropic": -53.9, "principal_values": [-80.0, -41.4, -40.3]}], "localised_orbitals": [{"eV": -1.24, "spin": "up", "filling": 1.0, "share_on_the_near_atoms": 0.64, "largest_shares": {"Si112": 0.37, "O195": 0.07, "O199": 0.06}}], "included_correction_for_periodic_images_eV": 0.0}], "passivated_in_HSE06": [{"charge": "0", "net_spin_moment_mu_B": 0, "atoms": [{"atom": "Cl209", "bonds_angstrom": {"Si112": 2.03}, "iao_charge": -0.31}, {"atom": "Si112", "bonds_angstrom": {"O195": 1.605, "O199": 1.609, "O151": 1.624, "Cl209": 2.03}, "bond_angles_degrees": [107.4, 107.7, 109.1, 109.4, 110.5, 112.5], "iao_charge": 1.69, "iao_charge_in_the_clean_stack": 1.59}], "new_bonds_angstrom": {"Si112–Cl209": 2.03}, "largest_move_of_a_host_atom_angstrom": {"within 5 Å": 0.22, "beyond": 0.12}, "included_correction_for_periodic_images_eV": 0.0, "near_atoms_angstrom": {"Si112": [-0.42, -0.77, 0.51], "Cl209": [0.42, 0.77, -0.51], "O195": [-1.25, -1.66, -0.54], "O199": [-1.39, -0.19, 1.65], "O151": [0.75, -1.72, 1.12], "Si130": [2.06, -2.48, 0.52], "O143": [2.98, -1.34, -0.17], "Si121": [-1.87, -2.14, -1.94], "Si129": [-2.35, 0.62, 2.68], "O145": [-1.7, -1.01, -3.08], "O178": [0.63, 3.41, 1.51], "O162": [-1.74, 3.46, 0.31], "O164": [1.56, -3.58, -0.56], "O189": [-3.03, 1.92, 1.98], "O202": [2.89, 2.21, 1.9], "Si142": [-0.45, 4.33, 0.76], "H115": [-0.54, 3.97, -2.06], "O114": [-0.99, 3.57, -2.8], "O160": [-1.09, -3.41, 3.43]}}], "run_times": ["r²SCAN relaxation in our DFT code, 10 runs (207 to 208 atoms): 57 to 346 s each on 16 vCPUs (AMD EPYC, Intel Xeon).", "search of the defect's forms with the learned potential PET-MAD, 3 runs (207 to 208 atoms): 175 to 403 s each on 16 vCPUs (AMD EPYC).", "r²SCAN single point with a search for lower states in our DFT code, 5 runs (207 to 208 atoms): 107 to 174 s each on 16 vCPUs (AMD EPYC, Intel Xeon).", "r²SCAN rough single points on the proposed forms in our DFT code, 3 runs (207 to 208 atoms): 37 to 120 s each on 16 vCPUs (AMD EPYC, AMD EPYC 9755).", "HSE06 relaxation in our DFT code, 2 runs (208 atoms): 292 to 374 s each on 16 vCPUs (AMD EPYC, Intel Xeon 6975P-C).", "HSE06 single point with a search for lower states in our DFT code, 4 runs (207 to 208 atoms): 31 to 37 s each on one H200.", "HSE06 relaxation in our DFT code, 3 runs (207 atoms): 14 to 21 s each on one H200.", "HISS single point with a search for lower states in our DFT code, 3 runs (207 atoms): 53 to 61 s each on one H200.", "HISS single point with a search for lower states in our DFT code (208 atoms): 64 s on one H100.", "TASK single point with a search for lower states in our DFT code, 4 runs (207 to 208 atoms): 99 to 246 s each on 16 vCPUs (AMD EPYC, Intel Xeon).", "relaxations with a learned potential, and not DFT, 2 runs (208 atoms): 7 to 9 s each on one shared H100.", "HSE06 single point with a search for lower states in our DFT code (208 atoms): 519 s on 32 vCPUs (AMD EPYC).", "HISS single point with a search for lower states in our DFT code (208 atoms): 883 s on 32 vCPUs (AMD EPYC 9755)."]}